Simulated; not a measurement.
{"formula": "V2Pd5Pt5", "space_group": "C2/m", "property": "orbital make-up of the electronic states", "method": {"name": "r²SCAN, with Löwdin's projections of the states", "program": "our DFT code", "known_error": "In our tests on 61 crystals, our DFT code and VASP agreed within 0.05 eV on a centre and 1 point on a share nine times in ten, but another choice of orbitals often changes a share by 10 to 60% of itself, and typically moves a centre by 0.1 eV, or by 0.3 for an early metal's d and 0.7 for a metal's p."}, "notes": ["Our DFT code projects the states on free atoms' orbitals, made orthogonal by Löwdin's method, and our own script averages over energy, so counts and shares are approximate.", "A shell's centre is the mean energy of the middle 80% of its filled states, over all its element's atoms, and its marks are the means around their 10% and 90% points. Its count includes its share of the bonds, so a formally empty shell has one too.", "Energies are from the Fermi level, and states are counted down to −12 eV, or −17 for V 3d. A shell may have gaps between its marks, so its centre is a mean and needn't be a level. Weight in a distant band can pull a mark far out, and the centre too.", "Densities of states are of both spins, and are converged to about 5%, except beside narrow peaks and in dips. Those at the Fermi level are averaged over about 0.1 eV, so beside a steep edge they take in its tail.", "The rest of the states lies in shells that aren't named, such as most elements' outer s, or in no orbital, as between the atoms. Most metals' empty p shells aren't projected on, so their neighbours' counts and shares take in part of that weight.", "These states are calculated without spin–orbit coupling, which would split Pt 5d.", "The remaining notes are on the crystal's structure and ground state.", "r²SCAN can give a metal moments that are too large, or that the real one lacks, and can choose the wrong order."], "structure": {"cell": {"a": 11.656, "b": 3.861, "c": 8.757, "beta": 116.15}, "sites": [["V", "4i", 0.0856, 0, 0.7578], ["Pd", "2a", 0, 0, 0], ["Pd", "4i", 0.1642, 0, 0.5006], ["Pd", "4i", 0.2554, 0, 0.2531], ["Pt", "2d", 0, 0.5, 0.5], ["Pt", "4i", 0.3322, 0, -0.0003], ["Pt", "4i", 0.4249, 0, 0.7485]], "relaxed_in": "r²SCAN", "starting_structure": "a calculated one from the Alexandria database"}, "values": {"filled_shells": {"V 3d": {"electrons_per_atom": 3.7, "centre_eV": -2.34, "lower_mark_eV": -5.4, "upper_mark_eV": -0.3}, "Pd 4d": {"electrons_per_atom": 9.3, "centre_eV": -3.06, "lower_mark_eV": -5.4, "upper_mark_eV": -0.9}, "Pt 5d": {"electrons_per_atom": 8.9, "centre_eV": -3.56, "lower_mark_eV": -5.7, "upper_mark_eV": -1.0}}, "states_at_the_fermi_level_per_eV_per_atom": 1.0, "mean_states_per_eV_per_atom_in_ranges_from_the_fermi_level": {"−1.5 to 0 eV": 1.13, "−0.3 to 0 eV": 1.0, "0 to 0.3 eV": 0.93, "0 to 1.5 eV": 0.85}, "shares_at_the_fermi_level_percent": {"Pt 5d": 34, "Pd 4d": 32, "V 3d": 26, "the rest": 7}, "states_at_the_fermi_level_per_eV_per_atom_of_its_element": {"V 3d": 1.56, "Pd 4d": 0.78, "Pt 5d": 0.82}}, "ground_state": {"method": "r²SCAN", "program": "our DFT code", "energy_above_hull_meV_per_atom": 1, "magnetic_order": "antiferromagnetic"}, "notes_on_the_results": {"notes": ["Within 1.5 eV of the Fermi level the density of states, per eV and atom and averaged over about 0.1 eV, is highest (1.44) at −1.30 eV. Within 1.5 eV of the Fermi level it is lowest (0.69) at +0.70 eV."]}, "run_times": {"this_property": ["Our DFT code, r²SCAN single point with density of states, 2 runs (24 atoms, 175 k-points, 1,080-point k-mesh for the density of states, spin-polarised): 7.8 to 12 min each on 16 vCPUs (AMD EPYC)."]}}